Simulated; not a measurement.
{"formula": "Ba2NiH4", "space_group": "C2/c", "property": "refractive index and optical absorption", "method": {"name": "r²SCAN by independent particles, moved to HSE06's gap, without excitons, local fields, phonons or spin–orbit coupling", "program": "dft", "known_error": "In our tests on 54 crystals with direct gaps over 1.2 eV, it missed the refractive index measured below the gap by 3% on average, while Abbe numbers were about a quarter too high, and absorption near the edge was often only half the measured."}, "notes": ["The onsets share the error of HSE06's gap. In our tests on eight compounds of Cr, Fe, Co or Ni without moments, HSE06's gap was always wider than the measured one, by 0.5 to 2.3 eV, about as much as it lay above plain r²SCAN's."], "structure": {"cell": {"a": 16.724, "b": 7.829, "c": 8.034, "beta": 109.34}, "sites": [["Ba", "4e", 0, 0.0036, 0.25], ["Ba", "4e", 0, 0.4896, 0.25], ["Ba", "8f", 0.245, 0.4996, 0.4226], ["Ni", "8f", 0.1163, 0.2687, 0.5821], ["H", "8f", 0.0146, 0.2427, 0.5227], ["H", "8f", 0.1296, 0.4747, 0.5977], ["H", "8f", 0.1342, 0.2324, 0.4002], ["H", "8f", 0.1643, 0.178, 0.7667]], "relaxed_in": "r²SCAN", "starting_structure": "a guess, made by putting other elements into another crystal's structure, and relaxing or resizing it with learned potentials"}, "values": {"refractive_index_at_long_wavelengths": 2.56, "electronic_permittivity": 6.56, "refractive_index_at_589_nm": 3.03, "refractive_index_at_589_nm_by_polarisation": {"nearly perpendicular to the ab plane": 2.96, "along b": 3.07, "at 5° from a": 3.07}, "birefringence_at_long_wavelengths": 0.09, "birefringence_at_589_nm": 0.11, "abbe_number": null, "onset_of_direct_absorption_at_1_per_μm_eV": 1.46, "onset_above_band_gap_eV": 0.15, "onset_of_direct_absorption_at_10_per_μm_eV": 1.82, "direct_absorption_at_589_nm_per_μm": 18, "efficiency_of_an_ideal_solar_cell_0.5_μm_thick_by_direct_absorption_percent": 28.8}, "ground_state": {"method": "r²SCAN", "program": "dft", "energy_above_hull_meV_per_atom": 39, "magnetic_order": "none"}, "notes_on_the_results": {"notes": ["Every transition is moved up by 0.59 eV, which makes the least direct gap 1.39 eV, as in HSE06. The band gap in HSE06 is 1.31 eV, and without phonons nothing is absorbed between the two.", "The transition across r²SCAN's least direct gap, at Γ, is weak: its Kane energy 2|p|²/m is 0.13 eV, as a mean over polarisations. That is summed over the 2 transitions within about 0.03 eV of the lowest. The first transition at that point whose mean Kane energy is 1 eV or more lies 1.09 eV higher.", "Some polarisation reaches 1 per μm at 1.41 eV, and at 1.53 eV all of them do, a spread of 0.12 eV. The first polarisation lies along a and the last at 43° from c, 65° apart.", "Up to 8 eV, the mean ε₂, smoothed by 0.1 eV, has peaks of 6.5 at 2.4 eV and 3.7 at 5.7 eV.", "Light of 589 nm lies above the direct gap, so the index there is the real part of a complex one, which we haven't tested and which can change fast with the wavelength. The mean index doesn't rise from 656 nm to 486, where it is 3.13 and 2.52, so it has no Abbe number.", "Sunlight (AM1.5G) offers 35.6 mA/cm² above the band gap of 1.31 eV, of which a film 500 nm thick on a mirror, with no reflection at its front, absorbs 30.9 by direct transitions. With only the radiative loss of a perfect absorber with that gap, a film's efficiency would be 28.8%.", "The remaining notes are on the crystal's structure and ground state.", "At its size, the gap in r²SCAN is typically 20 to 40% too narrow, by our tests, and can be under half the real one."]}, "run_times": {"this_property": ["HSE06 single point with band energies (28 atoms, 32 k-points, bands at 4 k-points): 44 s on 32 vCPUs (Intel Xeon).", "r²SCAN single point with independent-particle optics (28 atoms, 75 k-points, 243 bands, k·p interpolation between the k-points): 84 s on 16 vCPUs (Intel Xeon).", "r²SCAN single point with independent-particle optics (28 atoms, 75 k-points, 1 k-point for the optics, 98 empty bands): 20 s on 16 vCPUs (AMD EPYC).", "Together these used 51 vCPU-minutes."]}}